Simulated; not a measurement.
{"formula": "Cd4ZnSe5", "space_group": "R3m", "property": "point defect", "of": {"defect": "Dy on Cd's site", "site": ["Cd", "3a", 0, 0, 0]}, "method": {"name": "HSE06 supercell at one k-point, with the atoms held where r²SCAN+rVV10 left them after a search in PBEsol, and corrected for its size, with the 4f electrons of Dy held in the core, as many as Dy³⁺ has", "program": "VASP 6.6.1, with our DFT code for the band gap and the permittivities, and pydefect 0.10.1 for the correction", "known_error": "This sort of defect wasn't checked systematically, but donors' levels deeper than 0.1 eV were 0.3 eV from measured ones on average, and anion vacancies' 0.5 eV; any level at which the 4f shell of Dy gains or loses an electron is missing, and so is any charge that needs one."}, "notes": ["Charges from +1 to −1 were calculated, in a supercell of 70 atoms whose images lie 11.2 Å apart. There, at one mean-value k-point, away from Γ, VASP relaxed twelve defect structures with PBEsol, and then, with r²SCAN+rVV10, the best at each charge that the defect held. A relaxation stops, often at its first step in the second functional, once it is predicted to gain under 4 meV more in the first or 8 meV in the second, and that gain is counted. One that runs out of steps may have up to 50 meV left. The size correction (after Kumagai and Oba) uses a static permittivity of 9.7 to 10.1 by axis. Of three sites it is on the one that is lowest at a charge of +1, by 0.05 and 0.08 eV in PBEsol. Its other charges were started only there, and on another site its levels may differ. Of the four sites that Cd has, only three were calculated.", "Only the nearest neighbours are listed, so longer bonds may be left out.", "A shallow level's depth isn't the hybrid's own, since the model takes its mass and permittivity from the study in r²SCAN."], "caution": "Some of these results are doubtful; see the notes after them.", "values": {"host_band_gap_eV": 1.57, "stable_charges": [1, 0], "transition_levels": [{"charges": "+1/0", "above_valence_band_eV": 1.55, "below_conduction_band_eV": 0.02, "kind": "shallow donor"}]}, "structure": {"cell": {"a": 4.24, "c": 52.336}, "sites": [["Cd", "3a", 0, 0, 0], ["Cd", "3a", 0, 0, 0.1965], ["Cd", "3a", 0, 0, 0.4018], ["Cd", "3a", 0, 0, 0.5983], ["Zn", "3a", 0, 0, 0.7986], ["Se", "3a", 0, 0, 0.0503], ["Se", "3a", 0, 0, 0.2468], ["Se", "3a", 0, 0, 0.4523], ["Se", "3a", 0, 0, 0.6485], ["Se", "3a", 0, 0, 0.8452]], "relaxed_in": "r²SCAN+rVV10", "starting_structure": "a calculated one from the Alexandria database"}, "ground_state": {"method": "r²SCAN+rVV10", "program": "our DFT code", "energy_above_hull_meV_per_atom": 18, "magnetic_order": "none"}, "notes_on_the_results": {"notes": ["VASP then ran HSE06 on two of the defect's structures and on the perfect cell, with the atoms held. Those are the states that were stable in r²SCAN or might become so, and the hybrid hasn't tested any other charge. The valence-band top is the perfect cell's highest level, moved by r²SCAN's step from its k-point to the true top, and the gap of 1.6 eV is HSE06's by our DFT code.", "As the Fermi level rises through the gap, the defect's charge goes from +1 to 0. (+1/0) is shallow: no deeper state of its electron was found, and a hydrogen-like model with a calculated band mass of 0.11 free-electron masses binds it by roughly 0.016 eV. No negative state was found to be stable in the gap.", "Counting from the valence-band top, the study from r²SCAN+rVV10's energies, in the same gap, has (+1/0) shallow, about 0.016 eV from the conduction-band bottom by a hydrogen-like model.", "At a charge of +1, it has 4 Se at 2.70 Å, where Cd had 4 Se at 2.63 Å.", "In HSE06 some of the charge is in a band at a charge of 0, so that state is left out.", "The 4f electrons of Dy are held in the core, so any band edge, level or trapping that they would bring is left out. At a charge of −1 the extra electrons spread widely from each of the search's usual starting structures that settled in PBEsol, whose conduction band lies too low. So four distorted starting structures were relaxed again at a k-point where that band lies 0.53 eV higher. The lowest structure that kept those electrons localised gave no such state back at the usual k-point, with its atoms held. A DX centre isn't ruled out.", "These further numbers aren't settled. A state at a charge of 0 isn't counted, since some of the charge is in a band. If it is counted, then by HSE06's own states, at +1 and 0, (+1/0) lies 1.00 eV inside the conduction band. The energy of so spread an electron depends on the cell. At its one k-point, the perfect crystal's lowest empty level lies 1.24 eV above the conduction-band bottom, and the electron gains up to 0.07 eV by exchange with itself.", "The remaining notes are on the crystal's structure and ground state.", "At its size, the gap in r²SCAN+rVV10 is typically 20 to 40% too narrow, by our tests, and can be under half the real one."]}, "run_times": {"this_property": ["Our DFT code, r²SCAN single point, 2 runs (10 atoms): 15 s (49 k-points) and 31 s (169 k-points) on 4 vCPUs (AMD EPYC).", "Our DFT code, r²SCAN single point with band energies, 2 runs (10 atoms, 49 k-points): 15 s (bands at 3 k-points) and 25 s (bands at 28 k-points) on 4 vCPUs (AMD EPYC).", "Our DFT code, HSE06 single point (10 atoms, 64 k-points): 83 s on 16 vCPUs (Intel Xeon).", "Our DFT code, r²SCAN single point with band energies (10 atoms, 100 k-points, bands at 4 k-points): 15 s on 4 vCPUs (Intel Xeon 6975P-C).", "Our DFT code, r²SCAN DFPT Γ-point phonons, permittivity and Born charges with their ground state (10 atoms, 100 k-points, 200-point k-mesh for the density and further k-points of its own for the field's response): 6.9 min on 4 vCPUs (Intel Xeon Platinum 8488C).", "pydefect, finite-size charge corrections, 13 runs: 2 to 4 s each on 4 vCPUs, summing to 28 s.", "Its runs, timed or not, include those on the perfect crystal, and the semilocal search for the defect's structures."]}}